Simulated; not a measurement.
{"series": "Responses to fields and strains: HfO2 with 2 La on cation sites and 2 Nb on cation sites, in a cell of 32 formula units, as a (001) film", "what_changes": "the strain", "about": "These values are gathered from the members' own records, and the series may have further members that aren't given here. A pair of members is compared in the methods that have both. The methods disagree on it if two put it in opposite orders, each by more than any stated margin, and it's otherwise too close to tell if one is within that margin. Signs are counted likewise. A percentage is null where the mean size is within the margin. Agreement between methods doesn't show that they're right.", "quantities": [{"quantity": "the polar phase's static permittivity normal to the film", "methods_and_checks": ["DFT, for one domain at 0 K, from structures that the learned potential PET-MAD proposed. Each functional has its own relaxations. Against measurements, the static permittivity of stress-free cells in r²SCAN+rVV10 had errors of −31 to +145% (8 values) in HfO2 and its alloys and −11 to +27% (6 values) in ZrO2 and its alloys."], "members": [{"member": "-2%", "r²SCAN+rVV10": 23.3, "r²SCAN": 23.9, "PBEsol": 24.3, "LDA": 23.1}, {"member": "0%", "r²SCAN+rVV10": 24.1, "r²SCAN": 25.1, "PBEsol": 25.1, "LDA": 23.4}, {"member": "2%", "r²SCAN+rVV10": 26.8, "r²SCAN": 29.5, "PBEsol": 28.0, "LDA": 25.2}], "agreement": {"margin": 0.3, "all methods": {"on_each_member's_sign": {"agree": 3, "disagree": 0}, "on_each_pair's_order": {"agree": 2, "disagree": 0, "too_close_to_tell": 1}}, "r²SCAN against r²SCAN+rVV10": {"on_each_member's_sign": {"agree": 3, "disagree": 0}, "on_each_pair's_order": {"agree": 3, "disagree": 0}, "mean_difference": 1.43, "mean_absolute_difference_as_percent_of_the_mean_size": 5.8, "mean_absolute_difference_in_changes_between_members_as_percent_of_their_mean_size": 60.0}, "PBEsol against r²SCAN+rVV10": {"on_each_member's_sign": {"agree": 3, "disagree": 0}, "on_each_pair's_order": {"agree": 3, "disagree": 0}, "mean_difference": 1.07, "mean_absolute_difference_as_percent_of_the_mean_size": 4.3, "mean_absolute_difference_in_changes_between_members_as_percent_of_their_mean_size": 5.7}, "LDA against r²SCAN+rVV10": {"on_each_member's_sign": {"agree": 3, "disagree": 0}, "on_each_pair's_order": {"agree": 2, "disagree": 0, "too_close_to_tell": 1}, "mean_difference": -0.833, "mean_absolute_difference_as_percent_of_the_mean_size": 3.4, "mean_absolute_difference_in_changes_between_members_as_percent_of_their_mean_size": 40.0}}}, {"quantity": "the polar phase's e33, in C/m²", "methods_and_checks": ["DFT, for one domain at 0 K, from structures that the learned potential PET-MAD proposed. Each functional has its own relaxations. Signs are for an axis along the polarisation, as counted from the fluorite structure. This quantity wasn't checked against measurements in HfO2 or ZrO2."], "members": [{"member": "-2%", "r²SCAN+rVV10": -0.99, "r²SCAN": -0.79, "PBEsol": -0.9, "LDA": -1.11}, {"member": "0%", "r²SCAN+rVV10": -1.6, "r²SCAN": -1.5, "PBEsol": -1.51, "LDA": -1.65}, {"member": "2%", "r²SCAN+rVV10": -2.38, "r²SCAN": -2.65, "PBEsol": -2.28, "LDA": -2.24}], "agreement": {"margin": 0.015, "all methods": {"on_each_member's_sign": {"agree": 3, "disagree": 0}, "on_each_pair's_order": {"agree": 3, "disagree": 0}}, "r²SCAN against r²SCAN+rVV10": {"on_each_member's_sign": {"agree": 3, "disagree": 0}, "on_each_pair's_order": {"agree": 3, "disagree": 0}, "mean_difference": 0.01, "mean_absolute_difference_as_percent_of_the_mean_size": 11.5, "mean_absolute_difference_in_changes_between_members_as_percent_of_their_mean_size": 33.8}, "PBEsol against r²SCAN+rVV10": {"on_each_member's_sign": {"agree": 3, "disagree": 0}, "on_each_pair's_order": {"agree": 3, "disagree": 0}, "mean_difference": 0.0933, "mean_absolute_difference_as_percent_of_the_mean_size": 5.6, "mean_absolute_difference_in_changes_between_members_as_percent_of_their_mean_size": 0.7}, "LDA against r²SCAN+rVV10": {"on_each_member's_sign": {"agree": 3, "disagree": 0}, "on_each_pair's_order": {"agree": 3, "disagree": 0}, "mean_difference": -0.01, "mean_absolute_difference_as_percent_of_the_mean_size": 6.2, "mean_absolute_difference_in_changes_between_members_as_percent_of_their_mean_size": 18.7}}}, {"quantity": "the polar phase's d33 with its plane clamped, in pm/V", "methods_and_checks": ["DFT, for one domain at 0 K, from structures that the learned potential PET-MAD proposed. Each functional has its own relaxations. Signs are for an axis along the polarisation, as counted from the fluorite structure. This quantity wasn't checked against measurements in HfO2 or ZrO2."], "members": [{"member": "-2%", "r²SCAN+rVV10": -2.5, "r²SCAN": -1.98, "PBEsol": -2.33, "LDA": -2.78}, {"member": "0%", "r²SCAN+rVV10": -4.33, "r²SCAN": -4.0, "PBEsol": -4.22, "LDA": -4.46}, {"member": "2%", "note": "Its own record lists a doubt. The polar phase's softest strain has a modulus of 58 GPa in r²SCAN+rVV10, 37 GPa in r²SCAN, 53 GPa in PBEsol and 70 GPa in LDA, so the constants d that involve it are uncertain.", "r²SCAN+rVV10": -7.09, "r²SCAN": -8.44, "PBEsol": -7.04, "LDA": -6.67}], "agreement": {"margin": 0.05, "all methods": {"on_each_member's_sign": {"agree": 3, "disagree": 0}, "on_each_pair's_order": {"agree": 3, "disagree": 0}}, "r²SCAN against r²SCAN+rVV10": {"on_each_member's_sign": {"agree": 3, "disagree": 0}, "on_each_pair's_order": {"agree": 3, "disagree": 0}, "mean_difference": -0.167, "mean_absolute_difference_as_percent_of_the_mean_size": 15.8, "mean_absolute_difference_in_changes_between_members_as_percent_of_their_mean_size": 40.7}, "PBEsol against r²SCAN+rVV10": {"on_each_member's_sign": {"agree": 3, "disagree": 0}, "on_each_pair's_order": {"agree": 3, "disagree": 0}, "mean_difference": 0.11, "mean_absolute_difference_as_percent_of_the_mean_size": 2.4, "mean_absolute_difference_in_changes_between_members_as_percent_of_their_mean_size": 2.6}, "LDA against r²SCAN+rVV10": {"on_each_member's_sign": {"agree": 3, "disagree": 0}, "on_each_pair's_order": {"agree": 3, "disagree": 0}, "mean_difference": 0.00333, "mean_absolute_difference_as_percent_of_the_mean_size": 6.0, "mean_absolute_difference_in_changes_between_members_as_percent_of_their_mean_size": 15.3}}}, {"quantity": "the monoclinic phase's static permittivity normal to the film, with its long axis (when stress-free) along the film's normal and its twofold axis in the film's plane", "methods_and_checks": ["DFT, for one domain at 0 K, from structures that the learned potential PET-MAD proposed. Each functional has its own relaxations. Against measurements, the static permittivity of stress-free cells in r²SCAN+rVV10 had errors of −31 to +145% (8 values) in HfO2 and its alloys and −11 to +27% (6 values) in ZrO2 and its alloys."], "members": [{"member": "-2%", "r²SCAN+rVV10": 15.7, "r²SCAN": 16.0, "PBEsol": 16.2, "LDA": 15.4}, {"member": "0%", "r²SCAN+rVV10": 15.9, "r²SCAN": 16.4, "PBEsol": 16.6, "LDA": 15.7}], "agreement": {"margin": 0.2, "all methods": {"on_each_member's_sign": {"agree": 2, "disagree": 0}, "on_each_pair's_order": {"agree": 0, "disagree": 0, "too_close_to_tell": 1}}, "r²SCAN against r²SCAN+rVV10": {"on_each_member's_sign": {"agree": 2, "disagree": 0}, "on_each_pair's_order": {"agree": 0, "disagree": 0, "too_close_to_tell": 1}, "mean_difference": 0.4, "mean_absolute_difference_as_percent_of_the_mean_size": 2.5, "mean_absolute_difference_in_changes_between_members_as_percent_of_their_mean_size": 100.0}, "PBEsol against r²SCAN+rVV10": {"on_each_member's_sign": {"agree": 2, "disagree": 0}, "on_each_pair's_order": {"agree": 0, "disagree": 0, "too_close_to_tell": 1}, "mean_difference": 0.6, "mean_absolute_difference_as_percent_of_the_mean_size": 3.8, "mean_absolute_difference_in_changes_between_members_as_percent_of_their_mean_size": 100.0}, "LDA against r²SCAN+rVV10": {"on_each_member's_sign": {"agree": 2, "disagree": 0}, "on_each_pair's_order": {"agree": 0, "disagree": 0, "too_close_to_tell": 1}, "mean_difference": -0.25, "mean_absolute_difference_as_percent_of_the_mean_size": 1.6, "mean_absolute_difference_in_changes_between_members_as_percent_of_their_mean_size": 50.0}}}]}